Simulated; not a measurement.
{"formula": "La3SbO3", "space_group": "C2/m", "property": "point defect", "of": {"defect": "Yb on La's site", "site": ["La", "4i", 0.1279, 0, 0.8989]}, "method": {"name": "r²SCAN supercell at one k-point, searched from several starting structures in PBEsol, corrected for its size, and set against HSE06's band edges", "program": "VASP 6.6.1, with our DFT code for the band edges and the permittivity, and pydefect 0.10.1 for the correction", "known_error": "Levels of a 4f shell weren't checked against measurement, but in r²SCAN Eu's lay 1.1 and 2.9 eV nearer the valence band, in two crystals, than an empirical model of spectra puts them; formation energies were 0.5 eV off for Schottky and Frenkel pairs, nearly all in halides, and a like calculation of neutral oxygen vacancies was 0.8 eV off."}, "notes": ["The band edges are HSE06's, by our DFT code, 1.3 eV apart. Aligned by the mean electrostatic potential, HSE06's valence-band top lies 0.09 eV below r²SCAN's, and its conduction-band bottom 0.21 eV above r²SCAN's, whose gap is 0.99 eV with the supercell's settings. These values leave out spin–orbit coupling, which narrows the ground state's gap by 0.03 eV. Unless it is said below, a deep level stays put while those edges move, so its depth changes by that edge's shift.", "Only the nearest neighbours are listed, so longer bonds may be left out."], "caution": "Some of these results are doubtful; see the notes after them.", "values": {"stable_charges": null, "transition_levels": null, "formation_energy_with_fermi_level_at_valence_band_top_eV": null, "formation_energy_with_fermi_level_in_mid_gap_eV": null}, "structure": {"cell": {"a": 13.893, "b": 4.123, "c": 12.379, "beta": 118.66}, "sites": [["La", "4i", 0.1192, 0, 0.4442], ["La", "4i", 0.1279, 0, 0.8989], ["La", "4i", 0.3462, 0, 0.7933], ["Sb", "4i", 0.377, 0, 0.317], ["O", "4i", 0.064, 0, 0.2024], ["O", "4i", 0.3104, 0, 0.589], ["O", "4i", 0.3392, 0, 0.9883]], "relaxed_in": "r²SCAN", "starting_structure": "a measured one from the Crystallography Open Database"}, "ground_state": {"method": "r²SCAN", "program": "our DFT code", "energy_above_hull_meV_per_atom": 0, "magnetic_order": "none"}, "notes_on_the_results": {"notes": ["Charges from +1 to −1 were calculated, in a supercell of 70 atoms whose images lie 12.4 Å apart. There, at one mean-value k-point, away from Γ, VASP relaxed ten defect structures with PBEsol, and then, with r²SCAN, the best at each charge that the defect held. A relaxation stops, often at its first step in the second functional, once it is predicted to gain under 4 meV more in the first or 8 meV in the second, and that gain is counted. One that runs out of steps may have up to 50 meV left. The size correction (after Kumagai and Oba) uses a static permittivity of 23 to 31 by axis. Of three sites it is on the one that is lowest at a charge of −1, by 0.07 and 0.52 eV in PBEsol. Its other charges were started only there, and on another site its levels may differ.", "The defect's levels aren't settled, since at a charge of +1 and 0 a run didn't finish or didn't settle.", "The study goes on without counting those runs of the defect, so none of the numbers below is settled. That leaves no calculated state at a charge of +1 and 0, though one there may be stable. It may lie far lower, so any formation energy below may be far too high, and any charge beyond those that were calculated is a guess. As the Fermi level rises through the gap, the defect's charge goes from 0 to −1. (0/−1) isn't settled: at a charge of 0, a state that holds its hole may be missing. It isn't known whether the defect can turn positive.", "At a charge of −1, it has 4 O at 2.29 to 2.57 Å and 2 Sb at 3.34 Å, where La had 4 O at 2.34 to 2.59 Å and 2 Sb at 3.35 Å.", "Formation energy, not settled: −0.28 eV with the Fermi level in mid-gap (0.36 eV or less at the valence-band top and −0.93 eV at the conduction-band bottom), under the conditions of growth that favour the defect most, with chemical potentials, counted from the elements at 0 K, of −1.36 eV for Yb and −1.74 eV for La, in equilibrium with solid La₂SbO₂ from our own calculations, solid LaSb from the Materials Project and solid Yb₃O₄ from the Materials Project. Where the energy is below zero, the defect would form until it had moved the Fermi level.", "At a charge of +1, 0 and −1 at least one starting structure didn't settle, or rearranged the whole cell, and is left out. Where Yb has a partly filled d or f shell, its levels are less sure, since r²SCAN misplaces such a shell. Spin–orbit coupling is left out, though it is strong in the f shell of Yb. Much of the conduction-band bottom lies on La, whose 4f levels r²SCAN misplaces, so the defect's levels are less sure than usual. Not every starting structure settled in the search for a distortion that traps a hole at a charge of −1, so a lower state at a charge of 0 may have been missed.", "These further numbers aren't settled. With a calculated band mass of 0.39 free-electron masses, a hydrogen-like model would bind the hole at a charge of 0 by under 0.01 eV.", "The remaining notes are on the crystal's structure and ground state.", "At its size, the gap in r²SCAN is typically 20 to 40% too narrow, by our tests, and can be under half the real one."]}, "run_times": {"this_property": ["Our DFT code, HSE06 single point with band energies (14 atoms, 54 k-points, bands at 4 k-points): 6.5 min on 16 vCPUs (AMD EPYC).", "Our DFT code, r²SCAN single point with band energies (14 atoms, 100 k-points, bands at 4 k-points): 23 s on 4 vCPUs (AMD EPYC).", "Our DFT code, r²SCAN DFPT Γ-point phonons, permittivity and Born charges with their ground state (14 atoms, 80 k-points, 405-point k-mesh for the density and further k-points of its own for the field's response): 3.0 min on 16 vCPUs (AMD EPYC).", "pydefect, finite-size charge corrections, 4 runs: 2 to 3 s each on 4 vCPUs, summing to 9 s.", "Its runs, timed or not, include those on the perfect crystal, and any on an element, but not those behind its hull of competing phases."]}}